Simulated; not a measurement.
{"formula": "Rb3PdF5", "space_group": "P4/mbm", "property": "Seebeck coefficient against doping and temperature", "of": {"carriers": "electrons"}, "method": {"name": "Boltzmann equation at a constant relaxation time, on r²SCAN's bands with spin–orbit coupling", "program": "The DFT code and BoltzTraP2 26.3.1", "known_error": "In our only tests with gaps over 1 eV in r²SCAN, on three oxides and TiCoSb, whose gaps reach 2.2 eV, it fell short of all 14 measured coefficients, typically by a third."}, "notes": ["BoltzTraP2 interpolated the bands from 20 k-points that symmetry leaves distinct, and misses further points near the edges by about 1 meV.", "Each mass is that of one parabolic band with as many electrons and the same conductivity or Seebeck coefficient.", "The values without an axis are for grains of all orientations side by side.", "While one sign of carrier conducts, the coefficient depends on how the relaxation time changes with energy, and not on its length. The second set of values has scattering in proportion to the density of states, which in doped crystals missed measurements by more, nearly always falling short, and sometimes had the wrong sign.", "The highest power factor is sought among the dopings of 10¹⁷ to 10²¹ per cm³ that give the coefficient the carriers' own sign, and leave the Fermi level within 0.5 eV of the gap.", "Doping only moves the Fermi level in the static crystal's bands, which is crude at 10²¹ per cm³. Phonon drag and polarons are left out, and whether the crystal can be so doped or so heated isn't calculated.", "The remaining notes are on the crystal's structure and ground state.", "In our tests on compounds of Rh, Ir, Pd, Pt or Au with oxygen or a halogen, the gap in r²SCAN was typically 30 to 50% narrower than HSE06's, which may itself be too wide."], "caution": "Some of these results are doubtful; see the notes after them.", "values": {"net_doping_per_cm3": [1e+18, 1e+19, 1e+20, 1e+21], "seebeck_coefficient_microvolt_per_K": {"300 K": [-798, -600, -401, -196], "600 K": [-802, -604, -405, -199], "900 K": [-803, -605, -406, -200]}, "seebeck_coefficient_with_scattering_by_density_of_states_microvolt_per_K": {"300 K": [-797, -598, -399, -195], "600 K": [-804, -606, -407, -202], "900 K": [-807, -608, -409, -204]}, "seebeck_coefficient_by_axis_microvolt_per_K": {"a": {"300 K": [-779, -580, -381, -176], "600 K": [-792, -593, -394, -189], "900 K": [-796, -598, -399, -193]}, "c": {"300 K": [-803, -605, -406, -200], "600 K": [-804, -606, -407, -201], "900 K": [-805, -606, -407, -201]}}, "conductivity_over_relaxation_time_1e18_per_ohm_m_s": {"300 K": [0.00032, 0.0032, 0.032, 0.29], "600 K": [0.00016, 0.0016, 0.016, 0.15], "900 K": [0.00011, 0.0011, 0.011, 0.099]}, "conductivity_over_relaxation_time_by_axis_1e18_per_ohm_m_s": {"a": {"300 K": [9.6e-05, 0.00096, 0.0095, 0.083], "600 K": [4.3e-05, 0.00043, 0.0043, 0.038], "900 K": [2.8e-05, 0.00028, 0.0027, 0.025]}, "c": {"300 K": [0.00078, 0.0078, 0.078, 0.72], "600 K": [0.00041, 0.0041, 0.04, 0.37], "900 K": [0.00027, 0.0027, 0.027, 0.25]}}, "fermi_level_above_the_conduction_band_bottom_eV": {"300 K": [-0.22, -0.16, -0.1, -0.04], "600 K": [-0.46, -0.34, -0.22, -0.1], "900 K": [-0.7, -0.52, -0.34, -0.16]}, "conductivity_mass_in_electron_masses": {"300 K": [87, 87, 88, 96], "600 K": [170, 170, 170, 190], "900 K": [260, 260, 260, 280]}, "seebeck_mass_in_electron_masses": {"300 K": [11, 11, 10, 9.3], "600 K": [5.5, 5.5, 5.4, 4.8], "900 K": [3.7, 3.7, 3.6, 3.2]}, "highest_power_factor_over_relaxation_time_1e10_W_per_m_K2_s": {"300 K": 1.1, "600 K": 0.59, "900 K": 0.4}, "doping_at_that_power_factor_per_cm3": {"300 K": 9e+20, "600 K": 9e+20, "900 K": 9e+20}, "seebeck_coefficient_at_that_power_factor_microvolt_per_K": {"300 K": -206, "600 K": -206, "900 K": -207}, "gap_of_these_bands_eV": 2.68}, "structure": {"cell": {"a": 7.404, "c": 6.423}, "sites": [["Rb", "2a", 0, 0, 0], ["Rb", "4h", 0.1724, 0.6724, 0.5], ["Pd", "2d", 0, 0.5, 0], ["F", "2b", 0, 0, 0.5], ["F", "8k", 0.3652, 0.8652, 0.2119]], "relaxed_in": "r²SCAN", "starting_structure": "a calculated one from the Materials Project"}, "ground_state": {"method": "r²SCAN", "program": "dft", "energy_above_hull_meV_per_atom": 8, "magnetic_order": "none"}, "notes_on_the_results": {"notes": ["The electrons are so heavy that they may hop rather than move in bands, which the calculation assumes.", "The bands have a gap of 2.68 eV, against a gap of 2.80 eV without spin–orbit coupling.", "Within 0.3 eV of their bottom, the conduction bands have minima at R (one valley, shared by 2 bands). Valleys with a barrier of under 15 meV between them count as one."]}, "run_times": {"this_property": ["r²SCAN+SOC single point with band energies, 2 runs (18 atoms, 36 k-points): 15 s (bands at 20 k-points) and 21 s (bands at 32 k-points) on 16 vCPUs (AMD EPYC).", "BoltzTraP2, band interpolation and Boltzmann transport (18 atoms, 16 bands, 20 irreducible k-points): 5 s on 4 vCPUs (AMD EPYC).", "BoltzTraP2, band interpolation and search for valleys (18 atoms, 16 bands, 20 irreducible k-points): 3 s on 4 vCPUs (AMD EPYC).", "Together these used 10 vCPU-minutes."]}}